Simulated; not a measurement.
{"formula": "MnRh2TeO8", "space_group": "P2/m", "property": "relaxed structure and formation energy", "method": {"name": "r²SCAN+U (U = 1.7 eV on Mn)", "program": "dft", "known_error": "On oxides and halides with a U in our tests, it missed measured formation enthalpies by 0.03 eV per atom and volumes by 1% on average. Its competing phases and elements may have used any of our builds. Put on one zero, their energies agreed within 0.13 meV per atom in nine of ten, but about one magnetic run in fifty ended in another state."}, "notes": ["The hull is built from a list of measured and predicted phases of these elements, in the same method. Most of those were relaxed by a learned potential and then loosely by DFT, which in a few left the potential's cell as it was.", "The energies of the metals with a U, and of O₂, F₂ and Cl₂, each have a shift that is fitted to measured formation enthalpies.", "The states at the Fermi level are averaged over about 0.1 eV.", "A label such as O1 counts that element's sites, in the structure's order.", "The formation energy is relative to Mn's fitted energy, fcc Rh, trigonal Te and O₂'s fitted energy.", "Our list of phases has no other structure of this formula, so none was compared.", "r²SCAN+U can choose the wrong magnetic order, or give one to a crystal that really has none."], "caution": "Some of these results are doubtful; see the notes after them.", "structure": {"cell": {"a": 4.492, "b": 6.211, "c": 4.596, "beta": 90.94}, "sites": [["Mn", "1a", 0, 0, 0], ["Rh", "2l", 0.5, 0.246, 0.5], ["Te", "1b", 0, 0.5, 0], ["O", "2m", 0.2868, 0, 0.3215], ["O", "2n", 0.2828, 0.5, 0.3221], ["O", "4o", 0.2079, 0.2583, 0.8261]], "relaxed_in": "r²SCAN+U (U = 1.7 eV on Mn)", "before_relaxation": {"source": "a calculated one from the Alexandria database", "space_group": "P2/m", "cell": {"a": 4.562, "b": 6.311, "c": 4.692, "beta": 90.43}, "sites": [["Mn", "1a", 0, 0, 0], ["Rh", "2l", 0.5, 0.2465, 0.5], ["Te", "1b", 0, 0.5, 0], ["O", "2m", 0.2857, 0, 0.3326], ["O", "2n", 0.2792, 0.5, 0.33], ["O", "4o", 0.2145, 0.2586, 0.8295]]}}, "values": {"formation_energy_eV_per_atom": -1.259, "energy_above_hull_meV_per_atom": 37, "band_gap_eV": 0.0, "states_at_fermi_level_per_eV_per_atom": 0.33, "unenhanced_sommerfeld_coefficient_mJ_per_K2_per_mol_of_atoms": 0.78, "density_g_per_cm3": 6.69, "volume_Å3_per_atom": 10.68, "magnetic_order": "ferromagnetic", "kind_of_order_is_decided_in_this_method": true, "net_moment_μB_per_formula_unit": 3.0, "formation_energy_with_spin_orbit_eV_per_atom": -1.256, "band_gap_with_spin_orbit_eV": 0.0, "states_at_fermi_level_with_spin_orbit_per_eV_per_atom": 0.33, "dimensions_of_bonding": 3, "is_polar": false, "nearest_neighbours_Å": {"Te–O": 1.93, "Mn–O": 1.94, "Rh–O": 1.97}, "neighbours": {"Mn": "6 O (2 at 1.94 and 4 at 2.03 Å) [MnO₆ octahedron, angles 75 to 105°]", "Rh": "6 O (2 at 1.97, 2 at 2.01 and 2 at 2.02 Å) [RhO₆ octahedron, angles 77 to 102°]", "Te": "6 O (2 at 1.93 and 4 at 1.95 Å) [TeO₆ octahedron, angles 79 to 101°]", "O1": "1 Mn at 1.94 Å and 2 Rh at 1.97 Å", "O2": "1 Te at 1.93 Å and 2 Rh at 2.02 Å", "O3": "1 Te at 1.95 Å, 1 Rh at 2.01 Å and 1 Mn at 2.03 Å"}, "shortest_distances_of_other_pairs_Å": {"Rh–Rh": 3.06, "Mn–Rh": 3.53}, "lowest_mixture_of_other_formulas": [{"formula": "RhO2", "space_group": "P4_2/mnm", "share_of_atoms": 0.5, "formation_energy_eV_per_atom": -1.055, "structure_is_from": "the Materials Project"}, {"formula": "Mn2TeO6", "space_group": "P312", "share_of_atoms": 0.375, "formation_energy_eV_per_atom": -1.665, "structure_is_from": "our own calculations"}, {"formula": "TeO2", "space_group": "P4_32_12", "share_of_atoms": 0.125, "formation_energy_eV_per_atom": -1.155, "structure_is_from": "the Materials Project"}], "energy_above_that_mixture_meV_per_atom": 37}, "notes_on_the_results": {"notes": ["A learned potential took the relaxation's first steps, and DFT finished it.", "The values with spin–orbit coupling rest on a further run, with no atom moved and the spins started along c. All the others leave it out. The coupling's change in the states at the Fermi level is only rough, above all near a band's edge, since its tetrahedra aren't corrected for the bands' curvature.", "A distortion to a lower symmetry strains the crystal by up to 1.3% and shifts atoms by up to 0.04 Å, which is averaged out in the structure that is given. Before that averaging, Mn has 6 O (2 at 1.94, 2 at 1.96 and 2 at 2.09 Å).", "Occupations of the d shells' natural orbitals, out of 1 for each spin, with U = 1.7 eV on Mn: Mn, majority 0.99 × 2, 0.98, 0.92, 0.53 and minority 0.22, 0.16, 0.10, 0.07, 0.03.", "The electrons with a U may settle in several states, and this is the lowest that a search found in this cell.", "The crystal comes out as a metal with its U, which suits insulators: a U favours moments, and an order of charges or orbitals that would open a gap can be missed.", "r²SCAN+U can leave a compound of trivalent Mn without a gap, and in another magnetic order, where the real one is an insulating antiferromagnet.", "The search for its ground state included starts in which octahedra of Mn had been given a Jahn–Teller distortion, and the lowest state came from those. Other distortions weren't searched for, so the crystal may be unstable against one.", "Its competing phases had fewer starts in their searches, so one with Mn may have a lower state too, which would raise the energy above the hull."]}, "run_times": {"relaxation_and_ground_state": ["The learned potential PET-OMat, first guess at the structure, which DFT may not use (12 atoms): 11 s on 4 vCPUs (AMD EPYC).", "r²SCAN+U single point, 10 runs (12 atoms, spin-polarised): from 9 s (36 k-points, light settings) to 19 s (180 k-points, light settings) on 4 vCPUs, summing to 2.4 min.", "r²SCAN+U single point, 27 runs (spin-polarised): from 6 s (12 atoms, 72 k-points) to 48 s (24 atoms, 336 k-points) on 16 vCPUs, summing to 7.7 min.", "r²SCAN+U search for the lowest filling of the orbitals, 3 runs (12 atoms, 24 k-points, spin-polarised, light settings): 12 to 19 s each on 4 vCPUs, summing to 46 s.", "r²SCAN+U search for the lowest filling of the orbitals (12 atoms, 24 k-points, spin-polarised, light settings): 7 s on 16 vCPUs (Intel Xeon).", "r²SCAN+U relaxation, 16 runs (spin-polarised): from 33 s (24 atoms, 150 k-points, 5 steps) to 3.7 min (24 atoms, 336 k-points, 2 steps) on 16 vCPUs, summing to 22 min.", "r²SCAN+U single point with band energies, 3 runs (12 atoms, 768 k-points, spin-polarised): from 59 s (bands at 15 k-points) to 78 s (bands at 44 k-points) on 16 vCPUs (Intel Xeon), summing to 3.5 min.", "r²SCAN+U single point with density of states (12 atoms, 168 k-points, 1,344-point k-mesh for the density of states, spin-polarised): 35 s on 16 vCPUs (Intel Xeon).", "r²SCAN+U+SOC single point with density of states (12 atoms, 168 k-points, 1,344-point k-mesh for the density of states): 6.8 min on 16 vCPUs (Intel Xeon).", "Together these used 11 vCPU-hours."]}}